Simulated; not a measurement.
{"formula": "NiAl", "space_group": "Pm-3m", "property": "dilute substitutional solute", "of": {"solute": "Ge"}, "method": {"name": "r²SCAN supercell, relaxed in a fixed cell and corrected for its strain", "program": "dft", "known_error": "In pure non-magnetic metals, plain r²SCAN missed 22 measured heats of solution by 0.13 eV on average and up to 0.5, 32 changes of volume by 0.6 Å³ and up to 3.8, with transition metals' the worst, and 18 bindings with a vacancy by 0.07 eV and up to 0.2, and all three heats at saturation were 0.3 to 0.7 eV too high; no compound was checked."}, "notes": ["One atom of Ge took the place of one of Al or Ni in a supercell of 64 atoms that repeats every 9.9 Å, and the atoms were relaxed in the fixed cell. Each of two unlike sites was calculated.", "No site between the atoms was calculated. Each relaxation kept its starting symmetry, so a lower form with less would have been missed. Zero-point motion and the entropy of vibrations are left out."], "caution": "The crystal's structure or ground state is in some doubt; see the notes after the results.", "structure": {"cell": {"a": 2.863}, "sites": [["Ni", "1a", 0, 0, 0], ["Al", "1b", 0.5, 0.5, 0.5]], "relaxed_in": "r²SCAN", "starting_structure": "a measured one from the Crystallography Open Database"}, "values": {"replaces": "Al", "heat_of_solution_from_its_element_eV": 0.03, "chemical_potential_of_the_replaced_atom_for_that_heat_from_its_element_eV": -1.14, "heat_of_solution_at_saturation_eV": 0.35, "change_of_volume_Å3_per_solute_atom": 0.5, "strongest_binding_with_a_neighbouring_vacancy_that_is_not_rare_at_that_chemical_potential_eV": 0.14, "that_vacancy_is_of": "Ni"}, "ground_state": {"method": "r²SCAN", "program": "dft", "energy_above_hull_meV_per_atom": 0, "magnetic_order": "none"}, "notes_on_the_results": {"notes": ["Its heat of solution on Al is 0.03 eV, counted from Ge (space group Fd-3m). That is for the growth of the host that favours the solute most, with a chemical potential, counted from the element at 0 K, of −1.14 eV for Al, in equilibrium with solid Ni₅Al₃ from the Materials Project. It would be 1.70 eV on Ni, in the growth that favours each. So those differences aren't site preferences. In a growth in which the host is poorest in Al, the Ge prefers the site of Al to that of Ni by 2.29 eV. In a growth in which the host is poorest in Ni, the Ge prefers the site of Al to that of Ni by 1.04 eV. At saturation the heat on Al is 0.35 eV, with chemical potentials, counted from the elements at 0 K, of 0.00 eV for Ge and −0.83 eV for Al, in equilibrium with solid NiGe from the Materials Project. The higher that is, the less dissolves.", "Relaxing moves the nearest atoms: 8 Ni by 0.02 Å inwards on average; 6 Al by 0.03 Å outwards on average. By the cell's stress and the host's bulk modulus, each atom of Ge would swell the crystal by 0.5 Å³, or 5% of a mean atom's volume. No moment was put on the solute.", "Its binding energy with a vacancy of Ni at 2.48 Å is 0.14 eV, so they attract. There the Ge, which is on Al, moves 0.09 Å towards the empty site. With other neighbours it is 0.28 eV for Al at 2.86 Å. Each is counted from the solute and the vacancy in cells of their own, with every cell corrected for its strain. A lone vacancy takes 0.83 eV on Ni and 1.60 eV on Al, in the growth for which the heat of solution is given. A kind that takes over 0.3 eV more than the cheapest is rare, and its binding doesn't count.", "The remaining notes are on the crystal's structure and ground state.", "Learned potentials relaxed some other structures of this formula and put them higher, and DFT didn't calculate them, so one may still be lower."]}, "run_times": {"this_property": ["Choice of a supercell: 3 s on 16 vCPUs (Intel Xeon).", "r²SCAN single point, 3 runs (2 atoms, 6,912 k-points): 9 to 10 s each on 4 vCPUs (Intel Xeon), summing to 28 s.", "r²SCAN single point, 12 runs: from 22 s (64 atoms, 3×3×3 k-mesh, spin-polarised) to 2.3 min (63 atoms, 6×6×6 k-mesh) on 16 vCPUs, summing to 10 min.", "r²SCAN relaxation in a fixed cell, 12 runs (3×3×3 k-mesh): from 10 s (64 atoms, 4 steps) to 66 s (63 atoms, 4 steps) on 16 vCPUs, summing to 5.5 min.", "Together these used 4.2 vCPU-hours.", "Its runs, timed or not, include those on the perfect crystal, but not any shared ones behind its elements' energies and its competing phases."]}}